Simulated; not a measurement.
{"material": "amorphous SiO₂/largely crystalline HfO₂ with an oxide layer of 50% Li and 50% Lu", "family": "dipole layers between amorphous silica and largely crystalline hafnia", "design": {"dopant": "Li", "codopant": "Lu", "share": 50}, "added_cations_1e14_per_cm2": {"Li": 3.63, "Lu": 3.63}, "method": "Learned potentials made this structure. NEP89 quenched the two films, and PET-MAD relaxed them, and then, with every mass set to 25 u, melted the middle of the stack at 5000 K, held it at 3200 K for 4.5 ps, cooled it to 1400 K in 9 ps and then to 100 K, and relaxed it. r²SCAN at 500 eV (PAW, Γ point, dipole correction) then relaxed it for up to 12 steps, towards 0.12 eV/Å. Atoms tagged 0 stayed where the potentials put them, and those tagged 2 moved as one body. The undoped stacks' and crystalline oxides' values were calculated beforehand in the DFT code, with the same PAW files. A threshold shift is the vacuum step of a blank, which is the same stack with a layer of HfO₂, less this stack's.", "check_against_measurements": "This method missed its check: for six elements, differences between mean shifts were 0.32 V off, where 0.25 was allowed and predicting no change gives 0.44. That supports a large change's direction, and not its size. The other quantities are unchecked. No measured shift was compared for Li. No measured shift was compared for Lu.", "limits": "There is no silicon channel, gate metal or fixed charge, and the layer was put at the interface by hand. The potentials have no explicit long-range electrostatics. PET-MAD's energies favour large dipoles more than r²SCAN's do, so it probably exaggerates differences between layers. The slab's free faces can set its gap. The melt's height is fixed by an assumed volume for each oxide, which the added thickness mostly repeats.", "note": "This is one small glass. Its step scatters from glass to glass by 0.6 to 1.2 V, depending on the layer, so only the mean of many is a prediction. A state's shares are as the DFT code divides it among the atoms, and another division would give other shares.", "zero_of_the_shifts": "The blank only adds HfO₂ to HfO₂, which should shift nothing, yet its vacuum step lies 0.26 ± 0.05 V from that of the stack with no layer, for an unknown cause. So the zero of these shifts is unsure by about that much, and those from the blank were mostly more negative than the measured ones.", "threshold_shift_of_all_cells_V": {"mean": -0.632, "standard_error": 0.084, "cells": 128, "mean_from_the_stack_with_no_layer": -0.367}, "r2SCAN": {"vacuum_step_hafnia_less_silica_eV": 0.143, "slab_gap_eV": 3.77, "highest_filled_state_shares": {"Si": 0.0, "O": 0.87, "Hf": 0.04, "Li": 0.01, "Lu": 0.08}, "lowest_empty_state_shares": {"Si": 0.3, "O": 0.65, "Hf": 0.0, "Li": 0.05, "Lu": 0.0}, "threshold_shift_V": -2.165, "largest_force_left_eV_per_angstrom": 0.119, "dopants": {"Li": {"effective_coordination_number": 2.65, "oxygen_bond_angstrom": 1.921, "share_of_its_oxygens_on_Si": 0.7, "share_of_its_oxygens_on_Hf": 0.6}, "Lu": {"effective_coordination_number": 5.47, "oxygen_bond_angstrom": 2.215, "share_of_its_oxygens_on_Si": 0.33, "share_of_its_oxygens_on_Hf": 0.81}}, "Si_O_Si_bridges": 41, "oxygens_on_one_Si": 14, "O_O_bonds": 0}, "structure_from_the_learned_potentials": {"cell_angstrom": [10.5, 10.5, 28.0], "elements": "Si O Si O Si O Si Si O O O Si O Si O O O Si O O O O Si O Si O O O O Si O O O O O O Si Si Si Si Si O O O O O Si O O O O O O O O O Si O O O Si Si O O O Si O Si O O Si Si O O Hf Hf O O Hf O Hf O O O O Hf Hf O Hf O Hf O O Hf O O O O O Hf O Hf O O O O Hf O O O O Hf O O Hf O O Hf Hf O O Hf O Hf Hf O Hf O O O Hf O O O Hf O O O O O O Hf Hf O Li Li Lu O Lu O Li O O O Lu O Li Lu O O", "tags": "0101000011111101111111011001100100101110100001111000001000010100110100101212211221211221122211122111212111112212111122111222121212212212221212221111111111111111", "positions_angstrom": [[3.743, 9.258, 7.56], [4.446, 4.332, 10.772], [0.996, 9.025, 6.719], [3.027, 0.669, 12.459], [5.669, 6.847, 7.726], [3.729, 0.395, 7.774], [1.188, 6.043, 6.399], [9.689, 3.949, 6.168], [0.549, 1.549, 11.691], [8.82, 0.553, 10.768], [9.564, 10.348, 13.048], [8.61, 0.326, 9.222], [1.72, 10.092, 10.505], [0.764, 6.167, 11.333], [6.398, 7.084, 9.152], [7.561, 5.764, 12.368], [4.844, 2.06, 14.081], [4.904, 8.439, 13.619], [0.307, 4.952, 10.305], [8.265, 7.819, 13.813], [5.48, 4.641, 14.877], [5.123, 1.793, 11.473], [3.985, 4.706, 6.521], [0.738, 5.45, 14.814], [4.597, 0.98, 12.798], [5.349, 4.508, 5.595], [6.988, 3.467, 7.429], [3.878, 9.649, 16.644], [3.12, 4.209, 14.136], [10.188, 5.199, 8.834], [9.614, 4.097, 7.795], [0.895, 3.151, 13.774], [8.946, 6.193, 9.118], [3.477, 3.138, 6.759], [3.323, 8.386, 13.777], [4.702, 2.614, 8.841], [4.349, 3.46, 14.802], [8.45, 7.113, 12.328], [4.295, 2.781, 10.428], [4.295, 1.884, 7.456], [9.513, 1.17, 12.112], [2.595, 9.152, 6.411], [4.532, 5.652, 7.771], [8.241, 4.316, 5.463], [0.747, 9.041, 8.33], [1.425, 7.397, 10.467], [1.993, 1.018, 11.256], [8.366, 9.154, 8.836], [8.091, 7.955, 11.008], [8.18, 1.117, 6.424], [0.695, 7.567, 6.052], [9.844, 1.242, 8.434], [0.072, 10.287, 6.231], [0.232, 5.026, 5.582], [2.395, 1.086, 14.844], [2.716, 5.594, 5.996], [6.854, 4.629, 6.277], [5.634, 1.477, 6.644], [7.288, 1.22, 8.835], [1.756, 5.406, 12.338], [9.772, 1.103, 6.782], [1.604, 4.639, 13.78], [5.046, 8.304, 7.224], [3.22, 8.6, 8.953], [8.772, 2.42, 12.801], [8.004, 7.604, 9.438], [6.85, 6.189, 6.787], [1.734, 8.774, 9.615], [0.929, 5.877, 8.01], [10.278, 2.436, 5.984], [1.187, 2.085, 14.956], [7.044, 1.832, 7.339], [6.878, 8.064, 18.623], [3.077, 2.997, 20.525], [8.9, 9.838, 14.784], [1.828, 6.489, 22.111], [5.932, 4.744, 22.535], [1.315, 10.063, 17.034], [2.856, 10.005, 18.418], [0.682, 4.74, 22.537], [1.829, 2.991, 22.111], [4.198, 1.25, 18.62], [8.327, 2.991, 20.525], [9.394, 1.238, 18.937], [5.273, 10.035, 13.14], [9.74, 8.239, 21.007], [7.079, 2.992, 22.112], [4.208, 6.395, 17.01], [2.872, 2.979, 18.312], [0.684, 8.24, 22.531], [4.491, 8.243, 21.007], [5.606, 9.993, 20.721], [4.289, 4.519, 18.819], [5.523, 4.761, 17.172], [6.531, 9.804, 16.968], [0.684, 1.242, 22.534], [8.326, 6.495, 20.524], [9.249, 10.012, 16.952], [1.368, 2.824, 16.458], [5.409, 8.146, 17.112], [3.125, 4.745, 22.483], [8.131, 6.459, 18.381], [0.354, 6.488, 20.721], [1.776, 4.667, 18.409], [4.202, 8.297, 18.852], [1.682, 8.311, 18.791], [7.88, 9.926, 18.473], [9.402, 8.251, 18.903], [0.356, 2.992, 20.721], [3.075, 9.991, 20.523], [0.157, 8.684, 15.186], [9.741, 4.74, 21.008], [1.456, 6.744, 16.919], [6.916, 4.774, 18.632], [0.088, 1.226, 17.371], [6.732, 3.064, 16.701], [8.376, 1.245, 22.483], [1.827, 9.99, 22.108], [0.199, 8.27, 17.304], [1.655, 1.388, 18.67], [6.938, 1.261, 18.536], [9.741, 1.242, 21.007], [5.933, 1.242, 22.536], [7.077, 6.492, 22.11], [8.009, 3.016, 18.44], [3.126, 8.242, 22.482], [2.762, 6.534, 18.412], [3.125, 1.244, 22.476], [6.743, 6.378, 16.606], [8.373, 4.743, 22.48], [4.491, 4.743, 21.008], [9.446, 4.792, 18.838], [8.376, 8.242, 22.483], [8.325, 9.993, 20.526], [6.791, 6.214, 14.434], [5.605, 2.992, 20.722], [3.076, 6.492, 20.524], [5.934, 8.245, 22.534], [4.123, 3.149, 16.435], [0.352, 9.991, 20.721], [9.39, 6.69, 16.818], [4.493, 1.242, 21.005], [7.079, 9.992, 22.112], [5.605, 6.494, 20.72], [10.062, 6.882, 14.727], [3.575, 5.392, 9.593], [8.311, 2.698, 15.002], [10.035, 6.709, 12.225], [2.21, 9.531, 15.057], [10.271, 1.254, 15.207], [8.673, 4.295, 12.742], [8.228, 4.835, 14.659], [5.533, 7.171, 12.814], [9.356, 2.948, 16.933], [5.619, 1.15, 16.813], [5.705, 8.093, 15.03], [5.636, 5.682, 11.619], [0.223, 4.897, 16.91], [2.74, 2.187, 10.408], [7.521, 0.735, 15.056]]}, "structure_after_r2SCAN": {"cell_angstrom": [10.5, 10.5, 28.0], "elements": "Si O Si O Si O Si Si O O O Si O Si O O O Si O O O O Si O Si O O O O Si O O O O O O Si Si Si Si Si O O O O O Si O O O O O O O O O Si O O O Si Si O O O Si O Si O O Si Si O O Hf Hf O O Hf O Hf O O O O Hf Hf O Hf O Hf O O Hf O O O O O Hf O Hf O O O O Hf O O O O Hf O O Hf O O Hf Hf O O Hf O Hf Hf O Hf O O O Hf O O O Hf O O O O O O Hf Hf O Li Li Lu O Lu O Li O O O Lu O Li Lu O O", "tags": "0101000011111101111111011001100100101110100001111000001000010100110100101212211221211221122211122111212111112212111122111222121212212212221212221111111111111111", "positions_angstrom": [[3.743, 9.258, 7.56], [4.484, 4.199, 10.848], [0.996, 9.025, 6.719], [3.048, 0.561, 12.442], [5.669, 6.847, 7.726], [3.729, 0.395, 7.774], [1.188, 6.043, 6.399], [9.689, 3.949, 6.168], [0.552, 1.454, 11.677], [8.816, 0.483, 10.766], [9.599, 10.187, 13.019], [8.606, 0.31, 9.222], [1.69, 9.991, 10.544], [0.781, 6.076, 11.339], [6.398, 7.084, 9.152], [7.601, 5.646, 12.311], [4.86, 1.918, 14.038], [4.918, 8.282, 13.598], [0.303, 4.89, 10.286], [8.276, 7.673, 13.82], [5.487, 4.48, 14.868], [5.147, 1.624, 11.43], [3.985, 4.706, 6.521], [0.73, 5.235, 14.81], [4.621, 0.83, 12.775], [5.349, 4.508, 5.595], [6.988, 3.467, 7.429], [3.893, 9.438, 16.656], [3.143, 4.054, 14.103], [10.188, 5.199, 8.834], [9.614, 4.097, 7.795], [0.948, 2.946, 13.77], [8.946, 6.193, 9.118], [3.477, 3.138, 6.759], [3.332, 8.243, 13.7], [4.702, 2.614, 8.841], [4.361, 3.299, 14.787], [8.465, 7.005, 12.321], [4.313, 2.664, 10.449], [4.295, 1.884, 7.456], [9.534, 1.034, 12.126], [2.595, 9.152, 6.411], [4.532, 5.652, 7.771], [8.241, 4.316, 5.463], [0.747, 9.041, 8.33], [1.445, 7.304, 10.444], [2.0, 0.921, 11.265], [8.352, 9.139, 8.836], [8.097, 7.903, 11.03], [8.18, 1.117, 6.424], [0.695, 7.567, 6.052], [9.844, 1.242, 8.434], [0.072, 10.287, 6.231], [0.232, 5.026, 5.582], [2.41, 0.861, 14.834], [2.716, 5.594, 5.996], [6.854, 4.629, 6.277], [5.634, 1.477, 6.644], [7.288, 1.22, 8.835], [1.74, 5.26, 12.334], [9.772, 1.103, 6.782], [1.612, 4.453, 13.768], [5.046, 8.304, 7.224], [3.22, 8.6, 8.953], [8.78, 2.262, 12.831], [8.003, 7.597, 9.456], [6.85, 6.189, 6.787], [1.729, 8.706, 9.62], [0.929, 5.877, 8.01], [10.278, 2.436, 5.984], [1.216, 1.879, 14.958], [7.044, 1.832, 7.339], [6.89, 7.848, 18.631], [3.082, 2.782, 20.536], [8.956, 9.675, 14.779], [1.833, 6.274, 22.122], [5.936, 4.528, 22.546], [1.332, 9.854, 17.058], [2.868, 9.8, 18.436], [0.686, 4.524, 22.549], [1.834, 2.776, 22.122], [4.213, 1.039, 18.626], [8.331, 2.775, 20.536], [9.416, 1.026, 18.942], [5.293, 9.881, 13.115], [9.745, 8.024, 21.018], [7.083, 2.776, 22.123], [4.237, 6.188, 17.034], [2.898, 2.773, 18.335], [0.689, 8.024, 22.543], [4.496, 8.028, 21.018], [5.61, 9.778, 20.733], [4.325, 4.288, 18.822], [5.546, 4.564, 17.176], [6.561, 9.594, 16.971], [0.688, 1.026, 22.545], [8.33, 6.279, 20.536], [9.273, 9.806, 16.956], [1.401, 2.613, 16.452], [5.427, 7.947, 17.123], [3.129, 4.53, 22.494], [8.149, 6.252, 18.39], [0.359, 6.272, 20.733], [1.808, 4.463, 18.421], [4.215, 8.094, 18.857], [1.688, 8.102, 18.809], [7.905, 9.711, 18.481], [9.416, 8.044, 18.909], [0.361, 2.776, 20.732], [3.08, 9.775, 20.535], [0.176, 8.484, 15.189], [9.746, 4.524, 21.019], [1.497, 6.546, 16.917], [6.934, 4.576, 18.628], [0.112, 1.014, 17.382], [6.76, 2.87, 16.697], [8.38, 1.03, 22.494], [1.832, 9.774, 22.12], [0.218, 8.058, 17.319], [1.666, 1.19, 18.682], [6.966, 1.055, 18.533], [9.746, 1.027, 21.018], [5.938, 1.026, 22.548], [7.082, 6.277, 22.121], [8.029, 2.815, 18.453], [3.13, 8.026, 22.493], [2.784, 6.336, 18.424], [3.13, 1.028, 22.488], [6.762, 6.191, 16.588], [8.377, 4.527, 22.491], [4.496, 4.528, 21.019], [9.464, 4.583, 18.843], [8.381, 8.027, 22.494], [8.33, 9.778, 20.537], [6.789, 6.049, 14.436], [5.609, 2.777, 20.734], [3.08, 6.277, 20.536], [5.938, 8.029, 22.545], [4.139, 2.969, 16.408], [0.357, 9.775, 20.732], [9.417, 6.475, 16.82], [4.498, 1.026, 21.017], [7.084, 9.777, 22.123], [5.609, 6.278, 20.731], [10.07, 6.687, 14.757], [3.68, 5.325, 9.7], [8.336, 2.517, 15.027], [10.06, 6.652, 12.206], [2.238, 9.305, 15.09], [10.297, 1.054, 15.204], [8.593, 4.124, 12.752], [8.2, 4.646, 14.608], [5.561, 7.019, 12.797], [9.39, 2.747, 16.946], [5.645, 0.949, 16.837], [5.674, 7.918, 15.027], [5.708, 5.512, 11.656], [0.262, 4.681, 16.936], [2.76, 2.071, 10.397], [7.559, 0.546, 15.059]]}, "run_times": ["melt and quench of 2 cells with the learned potential PET-MAD, 64 runs (160 atoms): 1,886 to 5,383 s each on 4 vCPUs (AMD EPYC, Intel Xeon).", "r²SCAN relaxation, 128 runs (160 atoms): 102 to 1,441 s each on 16 vCPUs (AMD EPYC, Intel Xeon).", "HSE06 single point, 4 runs (160 atoms): 375 to 519 s each on 16 vCPUs (AMD EPYC)."]}